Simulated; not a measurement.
{"formula": "CaMn2O4", "space_group": "Pbcm", "property": "relaxed structure and ground state", "method": {"name": "r²SCAN+D4", "program": "dft", "in_general": "The crystal is relaxed with density functional theory in a plane-wave PAW code, using r²SCAN+D4, with spin. That is r²SCAN, a meta-GGA functional, with the D4 correction for dispersion forces. DFT starts from a learned potential's guess (PET-MAD or PET-OMat) where that lies near the starting structure, and from the starting structure too where the guess goes far. A few collinear magnetic orders are tried wherever a moment survives, and the relaxation keeps the starting symmetry unless such an order lowers it. All this is at 0 K, for perfectly ordered crystals, without zero-point energy, spin–orbit coupling or a Hubbard U. D4 adds an attraction between pairs of atoms, whose strength goes by their elements, their numbers of neighbours and their estimated charges, and a term for triples. For many elements the pairs' strength can change abruptly with the number of neighbours, which put steps of up to 40 meV per atom in the energies of their measured crystals as we scaled the cells. Such steps turned up with Be, Na, Mg, K, Ca, Cr, Mn, Fe, Co, Ni, Rb, Sr, Tc, Ru, Pd, In, Sn, Cs, Ba, Eu, Re, Os, Tl and Pb, though seldom with some of them. Smaller ones, of up to about 7 meV per atom, also turned up with some of the other elements, most often Mo and W."}, "notes": ["The dispersion term of r²SCAN+D4 can change abruptly with an atom's number of neighbours. As we scaled measured crystals' cells, this put steps of up to 25 meV per atom in the energies of some with Ca, and of up to 36 meV per atom in the energies of some with Mn. We didn't check this crystal or its elements' references for such a step. One could make its cell and energy wrong."], "structure": {"cell": {"a": 3.151, "b": 9.91, "c": 9.651}, "sites": [["Ca", "4d", 0.1816, 0.1471, 0.25], ["Mn", "8e", 0.3001, 0.6132, 0.5682], ["O", "4c", 0.0925, 0.25, 0], ["O", "4d", 0.3086, 0.8165, 0.25], ["O", "8e", 0.3027, 0.5274, 0.1078]], "relaxed_in": "r²SCAN+D4", "starting_structure": "a measured one from the Crystallography Open Database", "before_relaxation": {"space_group": "Pbcm", "cell": {"a": 3.149, "b": 9.98, "c": 9.66}, "sites": [["Ca", "4d", 0.185, 0.15, 0.25], ["Mn", "8e", 0.292, 0.613, 0.567], ["O", "4c", 0.099, 0.25, 0], ["O", "4d", 0.31, 0.814, 0.25], ["O", "8e", 0.295, 0.5263, 0.1085]]}}, "values": {"volume_Å3_per_atom": 10.76, "density_g_per_cm3": 4.72, "formation_energy_eV_per_atom": -2.541, "band_gap_eV": 1.94, "least_direct_gap_eV": 1.94, "magnetic_order": "antiferromagnetic", "net_spin_moment_μB_per_formula_unit": 0.0, "largest_atomic_spin_moment_μB": 3.18}, "measured": ["Measured at 280 K: a = 3.149 Å, b = 9.980 Å and c = 9.660 Å (Zouari et al., Journal of Alloys and Compounds, 2003; COD 9012372). The relaxed volume is 0.7% smaller. In the measured cell, the relaxed fractional coordinates put every atom within 0.04 Å of its measured place."], "notes_on_the_results": {"notes": ["Relaxed CaMn₂O₄: space group Pbcm, 28 atoms in the primitive cell, 10.76 Å³ per atom, 4.72 g/cm³", "Neighbours: Ca has 8 O at 2.28 to 2.63 Å [1 more O at 3.30 Å]. Mn has 6 O (4 at 1.89 to 1.95 and 2 at 2.39 to 2.44 Å) [MnO₆ octahedron, uneven bonds, angles 81 to 94°]. O1 has 4 Mn (2 at 1.95 and 2 at 2.44 Å, the nearest two 101° apart) and 2 Ca at 2.63 Å. O2 has 2 Mn at 1.89 Å (137° apart) and 2 Ca at 2.28 and 2.32 Å. O3 has 3 Mn (1 at 1.90, 1 at 1.91 and 1 at 2.39 Å, the nearest two 99° apart) and 2 Ca at 2.37 and 2.44 Å. The shortest Mn–Mn distance is 2.89 Å, Ca–Mn 3.14 Å and Ca–Ca 3.15 Å.", "Formation energy: −2.541 eV per atom, from fcc Ca (space group Fm-3m), antiferromagnetic δ-Mn (space group Im-3m, not its usual form) and O₂ molecules.", "Magnetism: antiferromagnetic, with no net moment. Spins are opposed in all of the Mn–Mn pairs at 2.89 Å and in all at 3.01 Å. The pairs that O bridges at over 140° are Mn–O–Mn at 4.36 Å (168°), all parallel. The moments within atomic spheres, whose radii are about 0.4 of each atom's shortest bond and so grow with it, are Mn ±3.18, O3 ±0.04 μB.", "This is the lowest state found from 38 collinear starts. On the structure relaxed from parallel spins, rougher runs with fewer k-points give the states these energies in meV per Mn, by the share of Mn–Mn pairs that are opposed: this order (all at 2.90 Å, all at 3.07 Å, all at 3.50 Å and none at 4.40 Å), −57; all at 2.90 Å, none at 3.07 Å, all at 3.50 Å and none at 4.40 Å, −46; all at 2.90 Å, all at 3.07 Å, none at 3.50 Å and none at 4.40 Å, −43; none at 2.90 Å, all at 3.07 Å, all at 3.50 Å and none at 4.40 Å, −40; all at 2.90 Å, none at 3.07 Å, all at 3.50 Å and all at 4.40 Å, −29; parallel, 0. With each relaxed and with the full k-points, this state lies 63 meV per Mn below parallel spins. The list leaves out further states, from −31 up.", "Band gap (r²SCAN+D4): 1.94 eV, direct. That is in the zone of the magnetic cell, which is twice as large as the crystal's primitive cell and folds its bands."]}, "run_times": {"this_calculation": ["The learned potential PET-OMat, first guess at the structure, which DFT may not use (28 atoms): 10 s on 4 vCPUs (AMD EPYC).", "r²SCAN+D4 single point, 15 runs (28 atoms, spin-polarised): from 18 s (32 k-points) to 47 s (24 k-points, light settings) on 4 vCPUs (AMD EPYC), summing to 7.5 min.", "r²SCAN+D4 single point, 27 runs (spin-polarised): from 9 s (56 atoms, 12 k-points, light settings) to 74 s (56 atoms, 72 k-points) on 16 vCPUs, summing to 10 min.", "r²SCAN+D4 relaxation, 4 runs (spin-polarised): from 22 s (28 atoms, 32 k-points, 5 steps) to 41 s (28 atoms, 32 k-points, 6 steps) on 16 vCPUs, summing to 2.2 min.", "r²SCAN+D4 single point with band energies, 2 runs (56 atoms, 72 k-points, spin-polarised): 52 s (bands at 4 k-points) and 2.4 min (bands at 54 k-points) on 16 vCPUs (Intel Xeon).", "Together these used 4.6 vCPU-hours."]}}